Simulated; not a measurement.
{"formula": "Rb2WClF6", "space_group": "P1", "property": "electric field gradients and quadrupole couplings", "method": {"name": "r²SCAN+U (U = 3 eV on W)", "program": "dft", "known_error": "In our tests on 74 crystals, none a known magnet or with a U, 83 quadrupole couplings lay typically 10% from the measured ones, but small ones can be far off, and in four salts with nearly degenerate d orbitals Fe's Mössbauer splittings were mostly 1.6 to 3 times too large."}, "notes": ["The gradients are for atoms at rest. Vzz is the tensor's principal value of largest size. A coupling is the size of eQVzz/h, for the isotope's tabulated quadrupole moment Q (Stone, IAEA, INDC(NDS)-0833, 2021). A site's number counts its element's sites in the structure's order.", "Spin–orbit coupling is left out, which can move the gradients at and beside W. In our tests it moved some heavy elements' by next to nothing, and Bi's in Bi₂Se₃ by over half.", "We haven't compared a gradient at W with measurement, so the known error doesn't cover it.", "The gradients are those of the magnetic state, whose order, uneven filling of the orbitals or slight distortion can give a site a gradient or an asymmetry that the structure's symmetry forbids. Where it makes a site's atoms differ, the largest is given. An NQR line leaves out the hyperfine field of that order, which would split it.", "The remaining notes are on the crystal's structure and ground state.", "The gap in r²SCAN+U may be too narrow, but a U on Mo or W can also open a gap in a crystal that is really a metal.", "The magnetic orders were compared without spin–orbit coupling, which is strong on W, and can change which is lowest.", "r²SCAN+U can choose the wrong magnetic order, or give one to a crystal that really has none.", "A U can give moments to a compound with one d electron that really has none, as it does the metal SrVO₃, and VO₂, whose ions really pair."], "caution": "Some of these results are doubtful; see the notes after them.", "structure": {"cell": {"a": 5.718, "b": 5.644, "c": 7.815, "alpha": 70.68, "beta": 71.65, "gamma": 93.23}, "sites": [["Rb", "1a", 0, 0, 0], ["Rb", "1a", 0.3638, 0.3788, 0.4043], ["W", "1a", 0.7047, 0.6677, 0.7006], ["Cl", "1a", 0.4086, -0.017, 0.1964], ["F", "1a", -0.0144, 0.9175, 0.6435], ["F", "1a", 0.4114, 0.4339, 0.7591], ["F", "1a", 0.4919, 0.9126, 0.7022], ["F", "1a", 0.6623, 0.6151, 0.9631], ["F", "1a", 0.7773, 0.7012, 0.4375], ["F", "1a", 0.921, 0.423, 0.7028]], "relaxed_in": "r²SCAN+U (U = 3 eV on W)", "starting_structure": "a calculated one from the Alexandria database"}, "values": {"sites": {"Rb1": {"Vzz_1e21_V_per_m2": -6.09, "asymmetry": 0.85, "isotope": "87Rb", "quadrupole_coupling_size_MHz": 19.7, "highest_NQR_line_MHz": 11.0}, "Rb2": {"Vzz_1e21_V_per_m2": -6.16, "asymmetry": 0.96, "isotope": "87Rb", "quadrupole_coupling_size_MHz": 19.9, "highest_NQR_line_MHz": 11.4}, "W": {"Vzz_1e21_V_per_m2": -26.2, "asymmetry": 0.54}, "Cl": {"Vzz_1e21_V_per_m2": -1.02, "asymmetry": 0.66, "Vzz_axis": "at 61° to its shortest bond (to Rb)", "isotope": "35Cl", "quadrupole_coupling_size_MHz": 2.01, "highest_NQR_line_MHz": 1.08}, "F1": {"Vzz_1e21_V_per_m2": 7.99, "asymmetry": 0.5}, "F2": {"Vzz_1e21_V_per_m2": 7.73, "asymmetry": 0.61}, "F3": {"Vzz_1e21_V_per_m2": 7.23, "asymmetry": 0.38}, "F4": {"Vzz_1e21_V_per_m2": 8.02, "asymmetry": 0.67}, "F5": {"Vzz_1e21_V_per_m2": 7.75, "asymmetry": 0.39}, "F6": {"Vzz_1e21_V_per_m2": 7.47, "asymmetry": 0.36}}}, "ground_state": {"method": "r²SCAN+U", "program": "dft", "energy_above_hull_meV_per_atom": 43, "magnetic_order": "ferromagnetic", "kind_of_order_is_decided_in_this_method": false}, "notes_on_the_results": {"notes": ["By Löwdin's projections, Cl's p orbital along the axis of Vzz holds 1.96 electrons, and the two across it 1.94 each on average. These counts move charge from anions to cations, so they compare only between sites with like neighbours, and to about 0.03 electron. In our tests an imbalance of under 0.2 electron followed the gradient poorly.", "Where the asymmetry is near 1, Vzz's sign and axis say little.", "The remaining notes are on the crystal's structure and ground state.", "The crystal's relaxation moved far from the starting structure.", "Started from a learned potential's guess instead, DFT relaxes the crystal into another form, with space group P1 and 22.33 Å³ per atom, which is 8 meV per atom lower, and which the energy above the hull doesn't count.", "The magnetic order is undecided, since the lowest states are too close to rank with confidence.", "The gap depends on the order: in r²SCAN+U and on the same k-points, another state, with opposed spins and no net moment, has a gap that is 0.05 eV wider.", "The electrons with a U may settle in several states, and this is the lowest that a search found in this cell."]}, "run_times": {"this_property": ["r²SCAN+U single point with electric field gradients (10 atoms, 240 k-points, spin-polarised): 93 s on 16 vCPUs (Intel Xeon).", "r²SCAN+U single point (10 atoms, 240 k-points, spin-polarised): 66 s on 16 vCPUs (Intel Xeon).", "Together these used 42 vCPU-minutes."]}}